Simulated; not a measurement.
{"formula": "Gd3AlS6", "space_group": "Cmc2_1", "property": "relaxed structure and formation energy", "method": {"name": "r²SCAN", "program": "dft", "known_error": "On compounds other than oxides and halides in our tests, it missed measured formation enthalpies by 0.06 eV per atom and volumes by 1.6% on average. Its competing phases and elements may have used any of our builds. Put on one zero, their energies agreed within 0.13 meV per atom in nine of ten, but about one magnetic run in fifty ended in another state."}, "notes": ["A learned potential took the relaxation's first steps, and DFT finished it. No distortion of lower symmetry was looked for, except any that an order of spins or orbitals brings, so the crystal may be unstable against one.", "The hull is built from a list of measured and predicted phases of these elements, in the same method. Most of those were relaxed by a learned potential and then loosely by DFT, which in a few left the potential's cell as it was.", "A label such as Gd1 counts that element's sites, in the structure's order.", "Our list of phases has no other structure of this formula, so none was compared.", "The gap in r²SCAN is typically 20 to 30% too narrow, by our tests.", "r²SCAN can choose the wrong magnetic order, or give one to a crystal that really has none."], "caution": "Some of these results are doubtful; see the notes after them.", "structure": {"cell": {"a": 10.781, "b": 13.388, "c": 6.495}, "sites": [["Gd", "4a", 0, 0.0999, 0], ["Gd", "8b", 0.1846, 0.3995, 0.0837], ["Al", "4a", 0, 0.3003, 0.6253], ["S", "4a", 0, 0.2833, 0.2808], ["S", "4a", 0, 0.4575, 0.7612], ["S", "8b", 0.1623, 0.0279, 0.2916], ["S", "8b", 0.163, 0.2346, 0.7941]], "relaxed_in": "r²SCAN", "before_relaxation": {"source": "a guess, made by putting other elements into another crystal's structure, and relaxing or resizing it with learned potentials", "space_group": "Cmc2_1", "cell": {"a": 10.798, "b": 13.421, "c": 6.503}, "sites": [["Gd", "4a", 0, 0.0994, 0], ["Gd", "8b", 0.1847, 0.3993, 0.0838], ["Al", "4a", 0, 0.3005, 0.6263], ["S", "4a", 0, 0.2841, 0.2829], ["S", "4a", 0, 0.4571, 0.7614], ["S", "8b", 0.1624, 0.0285, 0.2918], ["S", "8b", 0.1623, 0.2341, 0.7944]]}}, "values": {"formation_energy_eV_per_atom": -2.103, "energy_above_hull_meV_per_atom": 0, "cohesive_energy_eV_per_atom": 5.44, "band_gap_eV": 2.5, "gap_is_direct": true, "least_direct_gap_eV": 2.5, "density_g_per_cm3": 4.9, "volume_Å3_per_atom": 23.44, "magnetic_order": "antiferromagnetic", "kind_of_order_is_decided_in_this_method": false, "net_moment_μB_per_formula_unit": 0.0, "dimensions_of_bonding": 3, "is_polar": true, "nearest_neighbours_Å": {"Al–S": 2.25, "Gd–S": 2.7}, "neighbours": {"Gd1 and Gd2": "7 S at 2.70 to 3.06 Å", "Al": "4 S (3 at 2.25 and 1 at 2.28 Å) [AlS₄ tetrahedron, angles 100 to 119°]", "S1 and S4": "1 Al at 2.25 Å and 3 Gd at 2.79 to 3.06 Å", "S2": "1 Al at 2.28 Å and 4 Gd at 2.99 Å", "S3": "4 Gd at 2.70 to 2.80 Å"}, "shortest_distances_of_other_pairs_Å": {"Gd–Al": 3.62, "Gd–Gd": 3.98}, "lowest_mixture_of_other_formulas": [{"formula": "Gd2S3", "space_group": "Pnma", "share_of_atoms": 0.6, "formation_energy_eV_per_atom": -2.356, "structure_is_from": "the Materials Project"}, {"formula": "Gd3Al5S12", "space_group": "Ia-3d", "share_of_atoms": 0.4, "formation_energy_eV_per_atom": -1.685, "structure_is_from": "OQMD"}], "energy_above_that_mixture_meV_per_atom": -15}, "notes_on_the_results": {"notes": ["Through its 7 S, Gd1 shares edges with 8 Gd and 1 Al, and corners with 2 Gd and 1 Al. Through its 7 S, Gd2 shares a face with 1 Gd, edges with 5 Gd and 1 Al, and corners with 5 Gd and 3 Al. Through its 4 S, Al shares edges with 3 Gd, and corners with 7 Gd.", "The formation energy is relative to ferromagnetic hcp Gd, fcc Al and orthorhombic S₈.", "The relaxed crystal is itself among the listed phases, one built by analogy with a form of Y₃GaS₆.", "The magnetic order is undecided, since the lowest states are too close to rank with confidence.", "The gap depends on the order: in r²SCAN and on the same k-points, another state, with a net moment of 7.0 μB per formula unit, has a gap that is 0.05 eV narrower.", "The band gap is direct, at the zone-boundary point k = (0, 1, 0). Here k is in the reciprocal axes of the conventional cell."]}, "run_times": {"relaxation_and_ground_state": ["The learned potential PET-OMat, first guess at the structure, which DFT may not use (20 atoms): 7 s on 4 vCPUs (Intel Xeon).", "r²SCAN single point, 9 runs (20 atoms, 24 k-points, spin-polarised): from 40 s to 51 s (both of those: light settings) on 4 vCPUs (Intel Xeon), summing to 7.0 min.", "r²SCAN single point, 14 runs (spin-polarised): from 15 s (20 atoms, 24 k-points, light settings) to 79 s (20 atoms, 90 k-points) on 16 vCPUs, summing to 7.3 min.", "r²SCAN relaxation (20 atoms, 24 k-points, spin-polarised, 6 steps): 37 s on 16 vCPUs (AMD EPYC).", "r²SCAN single point with band energies, 2 runs (20 atoms, 90 k-points, spin-polarised): 35 s (bands at 5 k-points) and 71 s (bands at 66 k-points) on 16 vCPUs.", "Together these used 3.0 vCPU-hours."]}}